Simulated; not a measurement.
{"formula": "Sr4GaMoO8", "space_group": "Cmmm", "property": "phonon spectrum", "method": {"name": "harmonic phonons by finite displacements in r²SCAN+U", "program": "Our DFT code for the forces and phonopy 4.13 for the interpolation, with our own scripts for the force constants and sums", "known_error": "In our tests of r²SCAN, 11 of 136 crystals with a measured structure had an imaginary mode, and in 7 crystals whose lowest mode was at 20i to 73i cm⁻¹, VASP's lay within 9 cm⁻¹ of it."}, "notes": ["The force constants are from frozen waves at 6 distinct wavevectors, on a superlattice that is at least 10 Å across.", "The LO–TO splitting is from Born charges and ε∞ found by perturbation theory in our DFT code with PBEsol+U, on the crystal as relaxed in PBEsol+U, with a U of 4.38 eV on Mo, so the longitudinal modes and the highest frequency are less sure than the rest.", "The zone's boundary is listed only where a wave doubles the cell.", "The dispersion's lines are in the reciprocal axes of the conventional cell, and run from Γ up to the wave that doubles the primitive cell. A point with * is interpolated, which is least sure for the lowest branches, and can make a real mode imaginary. At ζ = 0 the longitudinal modes have their shift for that direction.", "A negative frequency is an imaginary one.", "Wavevectors q are in the reciprocal axes of the conventional cell. After ≡ comes the shortest equivalent one.", "The remaining notes are on the crystal's structure and ground state.", "The gap in r²SCAN+U may be too narrow, but a U on Mo or W can also open a gap in a crystal that is really a metal.", "r²SCAN+U can choose the wrong magnetic order, or give one to a crystal that really has none.", "A U can give moments to a compound with one d electron that really has none, as it does the metal SrVO₃, and VO₂, whose ions really pair."], "caution": "Some of these results are doubtful; see the notes after them.", "structure": {"cell": {"a": 5.487, "b": 12.633, "c": 5.554}, "sites": [["Sr", "4i", 0, 0.3515, 0], ["Sr", "4j", 0, 0.1452, 0.5], ["Ga", "2a", 0, 0, 0], ["Mo", "2c", 0.5, 0, 0.5], ["O", "4i", 0, 0.1579, 0], ["O", "4j", 0, 0.3391, 0.5], ["O", "8o", 0.2549, 0, 0.2508]], "relaxed_in": "r²SCAN+U (U = 2.7 eV on Mo)", "starting_structure": "a guess, made by putting other elements into another crystal's structure, and relaxing or resizing it with learned potentials"}, "values": {"has_imaginary_modes": true, "most_imaginary_frequency_cm-1": -348, "most_imaginary_at": "Γ", "highest_frequency_cm-1": 833, "optical_frequencies_at_gamma_cm-1": [-348, 64, 103, 106, 107, 111, 114, 117, 139, 141, 143, 148, 168, 197, 202, 206, 212, 212, 233, 242, 245, 255, 257, 260, 286, 301, 358, 358, 367, 384, 386, 431, 475, 480, 495, 577, 640, 649, 833], "frequencies_at_zone_boundary_cm-1": {"q = (1, 0, 0) ≡ (0, 1, 0)": [-334, 70, 75, 82, 85, 89, 102, 103, 106, 129, 139, 143, 143, 150, 153, 160, 173, 187, 202, 215, 219, 230, 234, 234, 237, 261, 277, 278, 300, 345, 376, 379, 396, 435, 449, 476, 477, 592, 625, 641, 649, 833], "q = (0, 0, 1/2)": [-334, 85, 89, 92, 104, 105, 105, 117, 120, 129, 134, 157, 171, 172, 175, 178, 205, 211, 212, 212, 222, 240, 242, 247, 265, 294, 303, 341, 348, 360, 362, 392, 412, 443, 462, 481, 486, 489, 541, 557, 795, 816], "q = (1/2, 1/2, 0)": [-328, 87, 91, 92, 100, 104, 111, 115, 121, 126, 144, 161, 166, 167, 177, 178, 179, 182, 214, 225, 226, 230, 233, 240, 268, 322, 328, 350, 358, 365, 366, 380, 416, 437, 444, 447, 503, 526, 555, 558, 781, 816], "q = (1, 0, 1/2) ≡ (0, 1, 1/2)": [-318, 80, 88, 103, 104, 112, 121, 121, 129, 139, 154, 158, 164, 165, 171, 176, 179, 181, 205, 213, 220, 226, 232, 238, 254, 289, 295, 314, 354, 354, 388, 423, 428, 431, 450, 453, 493, 541, 543, 559, 783, 814], "q = (1/2, 1/2, 1/2)": [-110, 88, 91, 105, 109, 110, 113, 126, 129, 136, 150, 152, 152, 153, 156, 197, 210, 213, 239, 251, 252, 265, 269, 269, 291, 298, 311, 328, 332, 369, 373, 378, 413, 428, 439, 494, 510, 541, 638, 655, 671, 794]}, "dispersion_cm-1": {"(ζ, 0, 0)": {"ζ = 0": [-348, 0, 0, 0, 64, 103, 106, 107, 111, 114, 117, 139, 141, 143, 164, 168, 197, 202, 206, 212, 231, 233, 242, 254, 255, 257, 286, 301, 357, 358, 363, 384, 386, 431, 436, 475, 480, 495, 577, 649, 737, 833], "ζ = 1/2*": [-328, 86, 93, 94, 97, 108, 108, 112, 121, 129, 148, 157, 157, 167, 168, 178, 187, 203, 210, 217, 222, 233, 236, 240, 268, 328, 335, 340, 351, 355, 368, 398, 419, 421, 444, 479, 482, 520, 558, 559, 781, 816], "ζ = 1": [-334, 70, 75, 82, 85, 89, 102, 103, 106, 129, 139, 143, 143, 150, 153, 160, 173, 187, 202, 215, 219, 230, 234, 234, 237, 261, 277, 278, 300, 345, 376, 379, 396, 435, 449, 476, 477, 592, 625, 641, 649, 833]}, "(0, ζ, 0)": {"ζ = 0": [-348, 0, 0, 0, 64, 103, 106, 107, 111, 114, 117, 139, 141, 143, 148, 168, 202, 206, 212, 212, 214, 239, 242, 245, 255, 257, 260, 286, 301, 357, 367, 384, 386, 431, 432, 480, 486, 577, 632, 640, 649, 833], "ζ = 1/2*": [-341, 42, 44, 79, 85, 99, 103, 104, 108, 108, 116, 139, 148, 150, 159, 165, 172, 195, 205, 218, 225, 230, 237, 245, 251, 254, 271, 280, 300, 351, 374, 378, 392, 430, 449, 465, 489, 583, 629, 641, 649, 833], "ζ = 1": [-334, 70, 75, 82, 85, 89, 102, 103, 106, 129, 139, 143, 143, 150, 153, 160, 173, 187, 202, 215, 219, 230, 234, 234, 237, 261, 277, 278, 300, 345, 376, 379, 396, 435, 449, 476, 477, 592, 625, 641, 649, 833]}, "(0, 0, ζ)": {"ζ = 0": [-348, 0, 0, 0, 64, 103, 106, 107, 111, 114, 119, 141, 143, 148, 168, 171, 197, 202, 206, 212, 230, 233, 242, 245, 257, 258, 260, 301, 357, 358, 367, 376, 386, 431, 439, 475, 480, 495, 577, 640, 747, 833], "ζ = 1/4*": [-335, 52, 66, 86, 87, 108, 109, 113, 118, 121, 131, 151, 153, 160, 161, 171, 191, 201, 218, 230, 233, 236, 236, 258, 261, 263, 302, 313, 358, 360, 360, 364, 389, 419, 454, 477, 483, 492, 566, 609, 768, 828], "ζ = 1/2": [-334, 85, 89, 92, 104, 105, 105, 117, 120, 129, 134, 157, 171, 172, 175, 178, 205, 211, 212, 212, 222, 240, 242, 247, 265, 294, 303, 341, 348, 360, 362, 392, 412, 443, 462, 481, 486, 489, 541, 557, 795, 816]}}, "density_of_states": {"bin_width_cm-1": 50, "percent_of_modes": [0, 7, 17, 15, 13, 8, 6, 8, 6, 5, 3, 3, 2, 0, 1, 1, 2], "percent_imaginary": 2.4}, "mean_frequency_cm-1": null, "zero_point_energy_meV_per_atom": null, "vibrational_entropy_J_per_K_mol_atoms": null, "isochoric_heat_capacity_J_per_K_mol_atoms": null}, "ground_state": {"method": "r²SCAN+U", "program": "our DFT code", "energy_above_hull_meV_per_atom": 0, "magnetic_order": "antiferromagnetic"}, "notes_on_the_results": {"notes": ["There are imaginary modes at 6 of the 6 wavevectors that were calculated. The lowest calculated mode is 348i cm⁻¹ at Γ. It has 100% of its kinetic energy on O. O moves furthest. So the crystal, as calculated, would distort at 0 K.", "The optical frequencies at Γ are without the shift of the longitudinal modes, which takes none above the highest.", "The sums over the modes don't count as values, since they need every mode to be real. With every imaginary mode, which is 2.4% of all, taken as a real one of the same size, the sums over the zone give a mean frequency of 288 cm⁻¹, a zero-point energy of 53.6 meV per atom, and at 298 K an entropy of 23.8 and a heat capacity of 20.7 J/(K·mol of atoms).", "The forces are those of its calculated antiferromagnetic order at 0 K."]}, "run_times": {"this_property": ["Our DFT code, r²SCAN+U single point, 65 runs (spin-polarised): from 47 s (28 atoms, 64 k-points) to 3.0 min (56 atoms, 32 k-points) on 16 vCPUs, summing to 89 min.", "Our DFT code, PBEsol+U single point, 2 runs (28 atoms, 24 k-points, spin-polarised): 22 to 24 s each on 4 vCPUs (AMD EPYC).", "Our DFT code, PBEsol+U single point (28 atoms, 135 k-points, spin-polarised): 14 s on 16 vCPUs (AMD EPYC).", "Our DFT code, PBEsol+U search for the lowest filling of the orbitals (28 atoms, 16 k-points, spin-polarised, light settings): 1.9 min on 4 vCPUs (Intel Xeon).", "Our DFT code, PBEsol+U relaxation (28 atoms, 24 k-points, spin-polarised, 6 steps): 15 s on 16 vCPUs (AMD EPYC).", "Our DFT code, PBEsol+U single point with band energies, 2 runs (28 atoms, 135 k-points, spin-polarised): 17 s (bands at 24 k-points) and 24 s (bands at 47 k-points) on 16 vCPUs (AMD EPYC).", "Our DFT code, PBEsol+U DFPT permittivity and Born charges with their ground state (28 atoms, 81 k-points, further k-points of its own for the field's response, spin-polarised): 90 s on 16 vCPUs (AMD EPYC).", "phonopy, phonon spectrum and thermal properties from given force constants (14 atoms): 4 s on 4 vCPUs (AMD EPYC).", "phonopy, phonon density of states from given force constants (14 atoms): 3 s on 4 vCPUs (AMD EPYC).", "phonopy, phonon dispersion from given force constants (14 atoms): 2 s on 4 vCPUs (AMD EPYC).", "Together these used 25 vCPU-hours."]}}